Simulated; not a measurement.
{"formula": "Rh6In2N", "space_group": "Fm-3m", "property": "electric field gradients and quadrupole couplings", "method": {"name": "r²SCAN", "program": "dft", "known_error": "In our tests on 74 crystals, 83 quadrupole couplings of various elements lay typically 10% from the measured ones, and within 25% four times in five, though small ones can be far off."}, "notes": ["The gradients are for atoms at rest. Vzz is the tensor's principal value of largest size.", "Spin–orbit coupling is left out, which can move the gradients at and beside In. In our tests it moved some heavy elements' by next to nothing, and Bi's in Bi₂Se₃ by over half."], "values": {"sites": {"Rh": {"Vzz_1e21_V_per_m2": 3.33, "asymmetry": 0.0, "Vzz_axis": "along ⟨100⟩ (towards a neighbouring N)"}, "In": {"Vzz_1e21_V_per_m2": 0.0}, "N": {"Vzz_1e21_V_per_m2": 0.0}}}, "structure": {"cell": {"a": 7.99}, "sites": [["Rh", "24e", 0.2543, 0, 0], ["In", "8c", 0.25, 0.25, 0.25], ["N", "4a", 0, 0, 0]], "relaxed_in": "r²SCAN", "starting_structure": "a calculated one from the Alexandria database"}, "ground_state": {"method": "r²SCAN", "program": "dft", "energy_above_hull_meV_per_atom": 10, "magnetic_order": "none"}, "notes_on_the_results": {"notes": ["Among the atoms of Rh, Vzz lies along 3 different directions.", "By Löwdin's projections, Rh's d orbitals hold 8.23 electrons, and dxy + dx²−y² − (dxz + dyz)/2 − dz² is +0.42, with z along the axis of Vzz. These counts move charge from anions to cations, so they compare only between sites with like neighbours, and to about 0.03 electron. A positive imbalance makes Vzz more positive, but uneven p orbitals, which aren't counted, often outweigh it."]}, "run_times": {"this_property": ["r²SCAN single point with electric field gradients, 2 runs (9 atoms): 12 s (11×11×11 k-mesh) and 19 s (15×15×15 k-mesh) on 4 vCPUs (AMD EPYC).", "r²SCAN single point (9 atoms, 9×9×9 k-mesh): 12 s on 4 vCPUs (AMD EPYC).", "Together these used 2.9 vCPU-minutes."]}}